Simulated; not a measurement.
{"formula": "Fe3Co3Ni2", "space_group": "Immm", "property": "plasma frequency and Fermi velocity", "method": {"name": "r²SCAN", "program": "The DFT code and BoltzTraP2 26.3.1", "known_error": "In our tests on 28 metals, its plasma frequencies missed the measured ones by 13% in the median and were mostly too high, most of all in the magnets Fe and FeSn, at 1.7 and 2.6 times the measured."}, "notes": ["BoltzTraP2 interpolated the bands from 16641 irreducible k-points. The sums over the Fermi surface are at 300 K, without spin–orbit coupling. The plasma frequency is Drude's, unscreened. All electrons are taken to have one mean free path λ, which isn't calculated. Correlations that make electrons heavier are left out.", "These are the figures of the magnetic order that is given, and can change much with that order.", "The remaining notes are on the crystal's structure and ground state.", "r²SCAN puts the magnetic metals Cr, Fe and Co too low in energy beside many of their compounds, so one that has been made can seem unstable, most of all where that element is among its competing phases.", "r²SCAN can give a metal moments that are too large, or that the real one lacks, and can choose the wrong order."], "values": {"plasma_frequency_eV": 6.3, "rms_fermi_velocity_1e5_m_per_s": 6.21, "resistivity_times_mean_free_path_1e-16_ohm_m2": 10.7, "lowest_plasma_frequency_eV": 6.23, "highest_plasma_frequency_eV": 6.41, "resistivity_times_mean_free_path_along_best_axis_1e-16_ohm_m2": 10.3, "resistivity_times_mean_free_path_along_worst_axis_1e-16_ohm_m2": 11.2, "spin_polarisation_of_current_percent": 88}, "structure": {"cell": {"a": 2.901, "b": 3.95, "c": 15.655}, "sites": [["Fe", "2a", 0, 0, 0], ["Fe", "4j", 0.5, 0, 0.3724], ["Co", "2c", 0.5, 0.5, 0], ["Co", "4j", 0.5, 0, 0.126], ["Ni", "4i", 0, 0, 0.2509]], "relaxed_in": "r²SCAN", "starting_structure": "a calculated one from the Alexandria database"}, "ground_state": {"method": "r²SCAN", "program": "dft", "energy_above_hull_meV_per_atom": 38, "magnetic_order": "ferromagnetic"}, "notes_on_the_results": {"notes": ["The plasma frequency is 6.41 eV along b, 6.24 along a and 6.23 along c, with a root mean square of 6.30.", "The resistivity times λ is 10.3 × 10⁻¹⁶ Ω m² along a, 10.6 along b and 11.2 along c, with a harmonic mean of 10.7.", "The mean plasma frequency is 6.11 eV for the majority spin and 1.53 eV for the minority spin, which add in squares. In these sums the two spins have 0.14 and 0.31 states per eV and atom, with root-mean-square velocities of 10.9 and 1.81 × 10⁵ m/s. With one relaxation time, the current's spin polarisation is 88%, in favour of the majority spin."]}, "run_times": {"this_property": ["r²SCAN single point with band energies, 70 runs (8 atoms, 1,200 k-points, spin-polarised): from 16 s (bands at 449 k-points) to 57 s (bands at 450 k-points) on 16 vCPUs, summing to 30 min.", "BoltzTraP2, band interpolation and Boltzmann transport, 4 runs (8 atoms, 16 bands): from 30 s (176 irreducible k-points) to 73 s (2,452 irreducible k-points) on 4 vCPUs (AMD EPYC), summing to 3.1 min.", "BoltzTraP2, band interpolation and Boltzmann transport, 2 runs (8 atoms, 17 bands): 3.5 min (7,623 irreducible k-points) and 18 min (16,641 irreducible k-points) on 32 vCPUs.", "Together these used 20 vCPU-hours."]}}